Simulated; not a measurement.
{"formula": "KV2Br8", "space_group": "C2/m", "property": "relaxed structure and formation energy", "method": {"name": "r²SCAN+U+rVV10 (U = 1 eV on V)", "program": "dft", "known_error": "On oxides and halides with a U in our tests, it missed measured formation enthalpies by 0.03 eV per atom and volumes by 2% on average. Its competing phases and elements may have used any of our builds. Put on one zero, their energies agreed within 0.13 meV per atom in nine of ten, but about one magnetic run in fifty ended in another state."}, "notes": ["The hull is built from a list of measured and predicted phases of these elements, in the same method. Most of those were relaxed by a learned potential and then loosely by DFT, which in a few left the potential's cell as it was.", "The energies of the metals with a U, and of O₂, F₂ and Cl₂, each have a shift that is fitted to measured formation enthalpies.", "The states at the Fermi level are averaged over about 0.1 eV.", "A label such as Br1 counts that element's sites, in the structure's order.", "The formation energy is relative to bcc K, V's fitted energy and solid Br₂.", "Our list of phases has no other structure of this formula, so none was compared.", "r²SCAN+U+rVV10 can choose the wrong magnetic order, or give one to a crystal that really has none."], "caution": "Some of these results are doubtful; see the notes after them.", "values": {"formation_energy_eV_per_atom": -1.022, "energy_above_hull_meV_per_atom": 110, "band_gap_eV": 0.0, "states_at_fermi_level_per_eV_per_atom": 0.5, "unenhanced_sommerfeld_coefficient_mJ_per_K2_per_mol_of_atoms": 1.17, "density_g_per_cm3": 3.36, "volume_Å3_per_atom": 35.1, "magnetic_order": "ferromagnetic", "kind_of_order_is_decided_in_this_method": true, "net_moment_μB_per_formula_unit": 3.0, "dimensions_of_bonding": 1, "is_polar": false, "nearest_neighbours_Å": {"V–Br": 2.33, "K–Br": 3.28}, "neighbours": {"K": "6 Br (2 at 3.28 and 4 at 3.37 Å)", "V": "4 Br (2 at 2.33 and 2 at 2.34 Å) [VBr₄ tetrahedron]", "Br1": "1 V at 2.33 Å and 1 K at 3.28 Å", "Br2": "1 V at 2.33 Å", "Br3": "1 V at 2.34 Å and 1 K at 3.37 Å"}, "lowest_mixture_of_other_formulas": [{"formula": "VBr3", "space_group": "P-1", "share_of_atoms": 0.606, "formation_energy_eV_per_atom": -1.048, "structure_is_by_analogy": true}, {"formula": "K3V2Br9", "space_group": "P6_3/m", "share_of_atoms": 0.212, "formation_energy_eV_per_atom": -1.456, "structure_is_by_analogy": true}, {"formula": "KBr3", "space_group": "Pnma", "share_of_atoms": 0.182, "formation_energy_eV_per_atom": -1.036, "structure_is_by_analogy": true}], "energy_above_that_mixture_meV_per_atom": 110}, "structure": {"cell": {"a": 13.236, "b": 7.452, "c": 8.162, "beta": 106.41}, "sites": [["K", "2a", 0, 0, 0], ["V", "4i", 0.2036, 0, 0.6884], ["Br", "4i", 0.1577, 0, 0.3907], ["Br", "4i", 0.3857, 0, 0.8047], ["Br", "8j", 0.1319, 0.2515, 0.7849]], "relaxed_in": "r²SCAN+U+rVV10 (U = 1 eV on V)", "before_relaxation": {"source": "a calculated one from the Alexandria database", "space_group": "C2/m", "cell": {"a": 14.517, "b": 9.696, "c": 7.342, "beta": 103.52}, "sites": [["K", "2a", 0, 0, 0], ["V", "4i", 0.2002, 0, 0.6721], ["Br", "4i", 0.197, 0, 0.3513], ["Br", "4i", 0.3563, 0, 0.8436], ["Br", "8j", 0.1206, 0.1946, 0.7481]]}}, "notes_on_the_results": {"notes": ["DFT reaches this structure both by itself and after a learned potential has taken the relaxation's first steps. No distortion of lower symmetry was looked for, except any that an order of spins or orbitals brings, so the crystal may be unstable against one.", "The crystal's relaxation moved far from the starting structure.", "The strongest bonds, judged by their lengths, form chains, and the shortest contact between those is Br–Br at 3.70 Å.", "Occupations of the d shells' natural orbitals, out of 1 for each spin, with U = 1 eV on V: V, majority 0.99, 0.72, 0.32, 0.29 × 2 and minority 0.23 × 2, 0.22, 0.12, 0.10.", "The electrons with a U may settle in several states, and this is the lowest that a search found in this cell.", "Its Fermi level lies about 0.2 eV below a gap of about 1.2 eV, with 1 hole between them for every 11 atoms.", "The crystal comes out as a metal with its U, which suits insulators: a U favours moments, and an order of charges or orbitals that would open a gap can be missed."]}, "run_times": {"relaxation_and_ground_state": ["The learned potential PET-OMat, first guess at the structure, which DFT may not use (11 atoms): 10 s on 4 vCPUs (Intel Xeon).", "r²SCAN+U+rVV10 single point, 7 runs (11 atoms): from 18 s (48 k-points, light settings) to 39 s (18 k-points, spin-polarised, light settings) on 4 vCPUs, summing to 3.6 min.", "r²SCAN+U+rVV10 single point, 21 runs (spin-polarised, light settings): from 6 s (11 atoms, 4×4×4 k-mesh) to 24 s (22 atoms, 24 k-points) on 16 vCPUs, summing to 4.7 min.", "r²SCAN+U+rVV10 search for the lowest filling of the orbitals, 3 runs (11 atoms, spin-polarised, light settings): from 47 s (9 k-points) to 2.5 min (6 k-points) on 4 vCPUs, summing to 5.7 min.", "r²SCAN+U+rVV10 relaxation, 6 runs (spin-polarised): from 9 s (11 atoms, 48 k-points, 2 steps) to 38 s (11 atoms, 90 k-points, 11 steps) on 16 vCPUs, summing to 2.2 min.", "r²SCAN+U+rVV10 single point with band energies, 3 runs (11 atoms, 240 k-points, spin-polarised): from 38 s (bands at 15 k-points) to 66 s (bands at 172 k-points) on 16 vCPUs (Intel Xeon), summing to 2.4 min.", "Together these used 3.1 vCPU-hours."]}}